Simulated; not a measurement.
{"formula": "SrCaAgSi3", "space_group": "Fmmm", "property": "orbital make-up of the electronic states", "method": {"name": "r²SCAN, with Löwdin's projections of the states", "program": "our DFT code", "known_error": "In our tests on 61 crystals, our DFT code and VASP agreed within 0.05 eV on a centre and 1 point on a share nine times in ten, but another choice of orbitals often changes a share by 10 to 60% of itself, and typically moves a centre by 0.1 eV, or by 0.3 for an early metal's d and 0.7 for a metal's p."}, "notes": ["Our DFT code projects the states on free atoms' orbitals, made orthogonal by Löwdin's method, and our own script averages over energy, so counts and shares are approximate.", "A shell's centre is the mean energy of the middle 80% of its filled states, over all its element's atoms, and its marks are the means around their 10% and 90% points. Its count includes its share of the bonds, so a formally empty shell has one too.", "Energies are from the Fermi level, and states are counted down to −12 eV, or −17 for Si 3p. A shell may have gaps between its marks, so its centre is a mean and needn't be a level. Weight in a distant band can pull a mark far out, and the centre too.", "Densities of states are of both spins, and are converged to about 5%, except beside narrow peaks and in dips. Those at the Fermi level are averaged over about 0.1 eV, so beside a steep edge they take in its tail.", "The rest of the states lies in shells that aren't named, such as most elements' outer s, or in no orbital, as between the atoms. Most metals' empty p shells aren't projected on, so their neighbours' counts and shares take in part of that weight.", "The empty d shells of Sr and Ca are projected on for the shares, and not for the counts.", "The d shells of Sr and Ca are wide enough to take in part of the neighbours' states, so their weight at the Fermi level can be too high."], "values": {"filled_shells": {"Ag 4d": {"electrons_per_atom": 9.8, "centre_eV": -5.71, "lower_mark_eV": -6.5, "upper_mark_eV": -4.7}, "Si 3p": {"electrons_per_atom": 3.5, "centre_eV": -2.96, "lower_mark_eV": -7.0, "upper_mark_eV": -0.8}}, "states_at_the_fermi_level_per_eV_per_atom": 0.12, "mean_states_per_eV_per_atom_in_ranges_from_the_fermi_level": {"−1.5 to 0 eV": 0.34, "−0.3 to 0 eV": 0.16, "0 to 0.3 eV": 0.12, "0 to 1.5 eV": 0.31}, "shares_at_the_fermi_level_percent": {"Si 3p": 47, "Ca 3d": 22, "Sr 4d": 16, "Ag 4d": 2, "the rest": 13}, "states_at_the_fermi_level_per_eV_per_atom_of_its_element": {"Sr 4d": 0.11, "Ca 3d": 0.15, "Ag 4d": 0.012, "Si 3p": 0.11}}, "structure": {"cell": {"a": 8.383, "b": 9.024, "c": 14.443}, "sites": [["Sr", "8h", 0, 0.2491, 0], ["Ca", "8f", 0.25, 0.25, 0.25], ["Ag", "8i", 0, 0, 0.332], ["Si", "8i", 0, 0, 0.1628], ["Si", "16n", 0.2435, 0, 0.082]], "relaxed_in": "r²SCAN", "starting_structure": "a calculated one from the Open Quantum Materials Database"}, "ground_state": {"method": "r²SCAN", "program": "our DFT code", "energy_above_hull_meV_per_atom": 8, "magnetic_order": "none"}, "notes_on_the_results": {"notes": ["Within 1.5 eV of the Fermi level the density of states, per eV and atom and averaged over about 0.1 eV, is highest (0.56) at −1.00 eV. It stays above half of that from −1.38 to −0.33 eV. Within 1.5 eV of the Fermi level it is lowest (0.11) at +0.05 eV."]}, "run_times": {"this_property": ["Our DFT code, r²SCAN single point with density of states, 2 runs (12 atoms, 7×7×7 k-mesh, 12×12×12 k-mesh for the density of states): 35 s each on 16 vCPUs (AMD EPYC).", "Of these, the runs added for the analysis of the shells (methods run: r²SCAN) used 9.3 vCPU-minutes.", "Of these, the runs added for the analysis of the Fermi level (methods run: r²SCAN) used 9.3 vCPU-minutes.", "A calculation may also rest on runs that weren't added for it."]}}